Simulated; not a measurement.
{"formula": "NbMnFeGe", "space_group": "F-43m", "property": "orbital make-up of the electronic states", "method": {"name": "r²SCAN, with Löwdin's projections of the states", "program": "our DFT code", "known_error": "In our tests on 61 crystals, our DFT code and VASP agreed within 0.05 eV on a centre and 1 point on a share nine times in ten, but another choice of orbitals often changes a share by 10 to 60% of itself, and typically moves a centre by 0.1 eV, or by 0.3 for an early metal's d and 0.7 for a metal's p."}, "notes": ["Our DFT code projects the states on free atoms' orbitals, made orthogonal by Löwdin's method, and our own script averages over energy, so counts and shares are approximate.", "A shell's centre is the mean energy of the middle 80% of its filled states, over all its element's atoms, and its marks are the means around their 10% and 90% points. Its count includes its share of the bonds, so a formally empty shell has one too.", "Energies are from the Fermi level, and states are counted down to −12 eV, or −17 for Nb 4d, Ge 4s and Ge 4p. A shell may have gaps between its marks, so its centre is a mean and needn't be a level. Weight in a distant band can pull a mark far out, and the centre too.", "Densities of states are of both spins, and are converged to about 5%, except beside narrow peaks and in dips. Those at the Fermi level are averaged over about 0.1 eV, so beside a steep edge they take in its tail.", "The rest of the states lies in shells that aren't named, such as most elements' outer s, or in no orbital, as between the atoms. Most metals' empty p shells aren't projected on, so their neighbours' counts and shares take in part of that weight.", "The remaining notes are on the crystal's structure and ground state.", "r²SCAN puts the magnetic metals Cr, Fe and Co too low in energy beside many of their compounds, so one that has been made can seem unstable, most of all where that element is among its competing phases.", "r²SCAN can give a metal moments that are too large, or that the real one lacks, and can choose the wrong order."], "caution": "The crystal's structure or ground state is in some doubt; see the notes after the results.", "structure": {"cell": {"a": 6.023}, "sites": [["Nb", "4a", 0, 0, 0], ["Mn", "4c", 0.25, 0.25, 0.25], ["Fe", "4d", 0.75, 0.75, 0.75], ["Ge", "4b", 0.5, 0.5, 0.5]], "relaxed_in": "r²SCAN", "starting_structure": "a calculated one from the Open Quantum Materials Database"}, "values": {"filled_shells": {"Nb 4d": {"electrons_per_atom": 4.5, "centre_eV": -2.73, "lower_mark_eV": -5.9, "upper_mark_eV": -0.6}, "Mn 3d": {"electrons_per_atom": 5.9, "centre_eV": -1.98, "lower_mark_eV": -4.1, "upper_mark_eV": -0.5}, "Fe 3d": {"electrons_per_atom": 6.9, "centre_eV": -2.31, "lower_mark_eV": -4.2, "upper_mark_eV": -0.6}, "Ge 4s": {"electrons_per_atom": 1.3, "centre_eV": -10.09, "lower_mark_eV": -10.9, "upper_mark_eV": -6.7}, "Ge 4p": {"electrons_per_atom": 3.1, "centre_eV": -4.32, "lower_mark_eV": -6.0, "upper_mark_eV": -1.8}}, "states_at_the_fermi_level_per_eV_per_atom": 0.38, "mean_states_per_eV_per_atom_in_ranges_from_the_fermi_level": {"−1.5 to 0 eV": 1.01, "−0.3 to 0 eV": 0.81, "0 to 0.3 eV": 0.4, "0 to 1.5 eV": 0.57}, "shares_at_the_fermi_level_percent": {"Mn 3d": 37, "Fe 3d": 33, "Nb 4d": 17, "Ge 4p": 6, "Ge 4s": 1, "the rest": 6}, "states_at_the_fermi_level_per_eV_per_atom_of_its_element": {"Nb 4d": 0.26, "Mn 3d": 0.55, "Fe 3d": 0.5, "Ge 4s": 0.011, "Ge 4p": 0.088}}, "ground_state": {"method": "r²SCAN", "program": "our DFT code", "energy_above_hull_meV_per_atom": 267, "magnetic_order": "antiferromagnetic"}, "notes_on_the_results": {"notes": ["Within 1.5 eV of the Fermi level the density of states, per eV and atom and averaged over about 0.1 eV, is highest (1.54) at −0.95 eV. Within 1.5 eV of the Fermi level it is lowest (0.35) at +0.05 eV.", "The remaining notes are on the crystal's structure and ground state.", "In its magnetic order, a distortion strains the crystal by up to 1.4%, which is averaged out in the structure that is given."]}, "run_times": {"this_property": ["Our DFT code, r²SCAN single point with density of states (8 atoms, 384 k-points, 2,475-point k-mesh for the density of states, spin-polarised): 71 s on 16 vCPUs (Intel Xeon)."]}}